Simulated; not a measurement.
{"reaction": "SnMe3(iPr-amd) → SnMe3 + iPr-amd", "what": "Loss of iPr-amd from (N,N'-diisopropylacetamidinato)trimethyltin as a radical, in the gas", "ligands": {"Me": "methyl", "iPr-amd": "N,N'-diisopropylacetamidinato"}, "about": "Each species is calculated as one uncharged molecule in vacuum, in its lowest form found, whatever its form in a real solid, liquid or vapour. Molecules are chosen to fill series, and some have never been made.", "series": ["Loss of iPr-amd from MMe3(iPr-amd) as a radical, in the gas", "Loss of X from SnMe3X as a radical, in the gas"], "method": {"program": "The DFT code, in Gaussian basis sets, with all electrons and scalar relativity (X2C).", "structures": "Shapes, conformers and spins were searched with the learned potential OrbMol-v2. The lowest few of each spin were then relaxed in PBE0-D3(BJ), which also gave the harmonic vibrations. That used x2c-TZVPPall on C and H, and the energies' basis on other atoms.", "energies": "Single points on those structures, each with a search for lower electronic states, in x2c-TZVPPall (quadruple zeta from K on) with added diffuse functions, and with no counterpoise correction. Open shells are unrestricted, and so is a singlet where that lowers it. Each species has the spin that is lowest in ωB97M-V, which is the main method. ωB97M(2) is a double hybrid.", "CCSD(T)": "On restricted Hartree–Fock orbitals, in x2c-TZVPPall, plus MP2's change on going to x2c-QZVPPall with added diffuse functions. Hf to Hg instead have cc-pwCVTZ-PP and cc-pwCVQZ-PP, with core potentials. The valence is correlated, with any shells just under it, and the rest is frozen. It isn't extrapolated to a complete basis.", "thermal_terms": "An ideal gas at 1 bar, of rigid rotors with PBE0-D3(BJ)'s unscaled harmonic vibrations. The entropy of modes under about 100 cm⁻¹ is damped by Grimme's formula. Only one conformer counts, so entropies and free energies of floppy molecules are rough. All the methods share these terms, and the spin–orbit shift.", "charges_and_bond_orders": "Intrinsic charges and spin populations come from the DFT code's own form of intrinsic atomic orbitals, and bond orders are Wiberg–Mayer indices in similar orbitals.", "spin_orbit_coupling": "Its shift is that of self-consistent two-component PBE0, in a triple-zeta basis with spin–orbit core potentials on heavy atoms. A light degenerate radical has its first-order lowering instead, and a free F, Cl or Br atom has its hydride's shift plus that lowering (an atom's from the DFT code's built-in PBE atom)."}, "check_against_measurements": "This reaction counts as unchecked, as the check had too few cases like it. On 36 measured main-group bond enthalpies (nearly all to H, halogens or alkyls, and none of them to Ga or In), ωB97M-V is off by a mean of 10 kJ/mol (3.1%), and passes the marks that were set beforehand.", "check_of_the_search": "Of 139 random reactions that were searched again, with 2.5 times the effort and other random starts, 0 of 263 species and 2 of 32 saddles came out over 4 kJ/mol lower. The largest fall in a barrier was 41 kJ/mol (13%). The reaction enthalpies moved by a mean of 0.1 kJ/mol (0.04%). That leaves out 1 whose repeat hadn't ended.", "products_less_reactants": {"enthalpy_at_298_K_kJ_per_mol": {"ωB97M-V": 306.3, "PBE0-D3(BJ)": 292.3, "r²SCAN-D4": 278.9, "ωB97M(2)": 314.3, "CCSD(T)": 312.2}, "agreement": "The 5 values agree on its sign. They span 35 kJ/mol, or 12% of ωB97M-V's.", "its_parts_kJ_per_mol": {"ωB97M-V electronic energy": 318.4, "spin–orbit shift": -0.4, "PBE0-D3(BJ) zero-point energy": -12.7, "heating to 298 K": 1.1}, "PBE0-D3(BJ)_entropy_at_298_K_J_per_mol_K": 210, "ωB97M-V_Gibbs_energy_at_1_bar_kJ_per_mol": {"298 K": 244, "500 K": 200, "700 K": 158}, "D3(BJ)_dispersion's_part_of_PBE0's_value_kJ_per_mol": 30.6}, "the_broken_bond_in_PBE0-D3(BJ)": {"ligand": "iPr-amd", "binds": "by 2 of its 2 possible donor atoms", "distances_Å": {"Sn–N": [2.126, 2.541]}, "sum_of_those_bonds'_orders": 0.81, "ligand's_intrinsic_charge_e": -0.36, "ligand's_Bader_charge_e": -0.59, "electronic_energy_to_part_the_unrelaxed_fragments_kJ_per_mol": 345, "their_relaxation_afterwards_kJ_per_mol": {"the rest": -8, "the ligand": -34}}, "ceilings_on_the_rate": {"method": "A rough ceiling, as no path was searched: the equilibrium constant, times the rate at which the two products would rejoin if every collision of hard spheres 5 Å across did so, and at most kT/h. A barrier to rejoining, a change of spin or the need to line up makes the real rate lower, perhaps by powers of ten. It's the forward rate alone, in the high-pressure limit, so a small molecule at a reactor's pressure can be far slower, and a surface far faster. The rates aren't checked against measurements, and an error of 10 kJ/mol changes one 8-fold at 300 °C. The methods share their entropies, whose error can be tenfold too, and isn't in the spread.", "200 °C": {"log10_of_the_rate_per_s": {"ωB97M-V": -13.1, "PBE0-D3(BJ)": -11.6, "r²SCAN-D4": -10.1, "ωB97M(2)": -14.0, "CCSD(T)": -13.8}, "spread_across_methods_in_powers_of_ten": 3.9, "in_ωB97M-V": {"set_by": "the products' parting", "ΔH_kJ_per_mol": 305, "log10_of_the_prefactor_of_exp(−ΔH/RT)_per_s": 20.5}}, "300 °C": {"log10_of_the_rate_per_s": {"ωB97M-V": -7.2, "PBE0-D3(BJ)": -6.0, "r²SCAN-D4": -4.7, "ωB97M(2)": -8.0, "CCSD(T)": -7.8}, "spread_across_methods_in_powers_of_ten": 3.2, "in_ωB97M-V": {"set_by": "the products' parting", "ΔH_kJ_per_mol": 304, "log10_of_the_prefactor_of_exp(−ΔH/RT)_per_s": 20.4}}, "400 °C": {"log10_of_the_rate_per_s": {"ωB97M-V": -3.1, "PBE0-D3(BJ)": -2.0, "r²SCAN-D4": -1.0, "ωB97M(2)": -3.7, "CCSD(T)": -3.6}, "spread_across_methods_in_powers_of_ten": 2.7, "in_ωB97M-V": {"set_by": "the products' parting", "ΔH_kJ_per_mol": 302, "log10_of_the_prefactor_of_exp(−ΔH/RT)_per_s": 20.3}}}, "species": [{"species": "SnMe3(iPr-amd)", "name": "(N,N'-diisopropylacetamidinato)trimethyltin", "formula": "C11H26N2Sn", "spin": "singlet", "starts_relaxed": {"by the learned potential": 32, "by DFT, until clearly higher": 2}, "in_PBE0-D3(BJ)": {"bonds_to_the_centre": [{"ligand": "Me", "count": 2, "distances_Å": {"Sn–C": 2.142}, "bond_order": 0.86, "relaxed_force_constant_N_per_m": 214, "ligand's_intrinsic_charge_e": -0.29}, {"ligand": "Me", "count": 1, "distances_Å": {"Sn–C": 2.171}, "bond_order": 0.81, "relaxed_force_constant_N_per_m": 190, "ligand's_intrinsic_charge_e": -0.34}, {"ligand": "iPr-amd", "count": 1, "binds": "by 2 of its 2 possible donor atoms", "distances_Å": {"Sn–N": [2.126, 2.541]}, "sum_of_those_bonds'_orders": 0.81, "ligand's_intrinsic_charge_e": -0.36}], "angles_degrees": {"C–Sn–C": [104, 105, 118], "C–Sn–N": [85, 86, 103, 111, 113, 159], "N–Sn–N": [56]}, "centre's_charge_e": {"intrinsic": 1.27, "Bader": 1.8}, "dipole_moment_D": 2.12, "highest_filled_level_eV": -5.84, "orbital_gap_eV": 5.52, "zero_point_energy_kJ_per_mol": 925.7, "entropy_at_298_K_J_per_mol_K": 630, "strongest_harmonic_infrared_bands_[cm⁻¹,km/mol]": [[779, 100], [1471, 212], [1656, 429], [3122, 139], [3131, 95]], "atoms_Å": "Sn 0.000 0.000 0.000; C -0.963 1.805 0.632; H -0.392 2.679 0.318; H -1.968 1.855 0.215; H -1.041 1.799 1.719; C 2.013 0.600 -0.551; H 1.923 1.401 -1.289; H 2.584 0.982 0.295; H 2.565 -0.221 -1.010; C -0.750 -1.004 -1.737; H -0.191 -0.715 -2.627; H -1.805 -0.767 -1.873; H -0.653 -2.079 -1.586; C -4.089 -0.413 0.822; C -3.248 -1.565 1.350; C -3.542 -2.847 0.579; N -1.856 -1.209 1.245; C -0.920 -1.694 1.994; C -1.131 -2.615 3.159; N 0.327 -1.312 1.641; C 1.499 -1.568 2.452; C 2.646 -2.109 1.613; C 1.914 -0.329 3.236; H -3.851 -0.224 -0.227; H -5.154 -0.640 0.896; H -3.888 0.500 1.383; H -3.537 -1.723 2.399; H -3.262 -2.722 -0.470; H -4.603 -3.102 0.625; H -2.969 -3.686 0.979; H -0.586 -3.548 3.013; H -2.184 -2.851 3.289; H -0.765 -2.162 4.082; H 1.245 -2.346 3.178; H 2.334 -3.001 1.067; H 2.988 -1.369 0.890; H 3.495 -2.372 2.248; H 2.181 0.483 2.556; H 1.096 0.020 3.869; H 2.779 -0.533 3.871"}}, {"species": "SnMe3", "name": "trimethyltin", "formula": "C3H9Sn", "spin": "doublet", "⟨S²⟩_in_ωB97M-V": 0.752, "starts_relaxed": {"by the learned potential": 16, "by DFT, until clearly higher": 1}, "in_PBE0-D3(BJ)": {"bonds_to_the_centre": [{"ligand": "Me", "count": 3, "distances_Å": {"Sn–C": 2.164}, "bond_order": 0.91, "relaxed_force_constant_N_per_m": 194, "ligand's_intrinsic_charge_e": -0.28}], "angles_degrees": {"C–Sn–C": [108]}, "centre's_charge_e": {"intrinsic": 0.84, "Bader": 1.14}, "centre's_intrinsic_spin_population": 0.81, "dipole_moment_D": 0.38, "highest_filled_level_eV": -5.3, "orbital_gap_eV": 2.93, "zero_point_energy_kJ_per_mol": 280.2, "entropy_at_298_K_J_per_mol_K": 373, "strongest_harmonic_infrared_bands_[cm⁻¹,km/mol]": [[513, 70], [776, 134], [3052, 39], [3145, 23], [3166, 16]], "atoms_Å": "Sn 0.000 0.000 0.000; C 1.465 -0.328 1.559; H 2.473 -0.183 1.174; H 1.284 0.391 2.361; H 1.377 -1.337 1.961; C -1.965 -0.223 0.880; H -2.063 0.494 1.698; H -2.096 -1.230 1.273; H -2.740 -0.026 0.140; C 0.196 2.050 -0.667; H -0.552 2.279 -1.426; H 0.046 2.709 0.191; H 1.188 2.225 -1.080"}}, {"species": "iPr-amd", "name": "the neutral radical of the N,N'-diisopropylacetamidinato ligand", "formula": "C8H17N2", "smiles": "CC([N]C(C)C)=NC(C)C", "spin": "doublet", "⟨S²⟩_in_ωB97M-V": 0.785}], "run_times": ["search over shapes, conformers and spins, with the learned potential OrbMol-v2, 3 runs (13 to 40 atoms): 52 to 524 s each on 4 vCPUs (AMD EPYC).", "PBE0-D3(BJ) relaxations and vibrations, in the DFT code (40 atoms): 673 s on 16 vCPUs (AMD EPYC).", "single points in four functionals, with PBE0's charges and bond orders, in the DFT code (40 atoms): 335 s on 16 vCPUs (AMD EPYC).", "PBE0-D3(BJ) relaxations and vibrations, in the DFT code (13 atoms): 248 s on 4 vCPUs (AMD EPYC).", "single points in four functionals, with PBE0's charges and bond orders, in the DFT code (13 atoms): 102 s on 4 vCPUs (AMD EPYC).", "PBE0-D3(BJ) relaxations and vibrations, in the DFT code (27 atoms): 157 s on 8 vCPUs (AMD EPYC).", "single points in four functionals, with PBE0's charges and bond orders, in the DFT code (27 atoms): 99 s on 8 vCPUs (AMD EPYC).", "PBE0 single points without and with spin–orbit coupling, in the DFT code (40 atoms): 40 s on 16 vCPUs (AMD EPYC).", "CCSD(T) in a triple-zeta basis, and MP2 in a quadruple-zeta one, in the DFT code, 2 runs (27 to 40 atoms): 72 to 97 s each on one H200.", "PBE0 single points without and with spin–orbit coupling, in the DFT code (13 atoms): 35 s on 4 vCPUs (AMD EPYC).", "CCSD(T) in a triple-zeta basis, and MP2 in a quadruple-zeta one, in the DFT code (13 atoms): 183 s on 16 vCPUs (AMD EPYC).", "PBE0 single points without and with spin–orbit coupling, in the DFT code (27 atoms): 185 s on 8 vCPUs (AMD EPYC).", "PBE0-D3(BJ) single points of the two unrelaxed fragments, in the DFT code (27 atoms): 10 s on 16 vCPUs (AMD EPYC)."]}